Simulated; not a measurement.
{"property": "capture of carriers at a defect's level", "host": "α-Al₂O₃", "formula": "Al2O3", "space_group": "R-3c", "defect": "Cl on a site of O next to Si on a site of Al", "symbol": "Cl_O–Si_Al", "level": "(-1/-2)", "method": "Every value is calculated by DFT, and not measured, in our plane-wave PAW DFT code. Each is under its method's name: the screened hybrid HSE06; DD-r²SCAN, which is r²SCAN with a share of 1/ε∞ = 0.322 of unscreened exact exchange; the middle-range hybrid HISS; or plain r²SCAN, whose gap is too narrow. The cell has 190 sites, on r²SCAN's lattice, with one mean-value k-point and smooth cutoffs centred on 510 eV (HSE06 and HISS) and 540 eV (DD-r²SCAN and r²SCAN). Each charge's start came from a search of many sites, shapes and spins in r²SCAN and HSE06, on an earlier build. HSE06 relaxed those starts. To find two states that a downhill path joins, one charge's structure is then given the other charge and relaxed. Each method relaxed both states at those spins, and followed each along the line through the minima, with closed shells kept unpolarised. Lower electronic states were searched for at both minima's structures, and not at the other points. The points take a looser SCF tolerance than the default, which moved a test's energy by under 0.2 meV. Where the carrier leaves its orbital on the defect, the difference of the two curves is extended as a straight line. Levels have Kumagai and Oba's correction (Phys. Rev. B 89, 195205), and count from that method's own band edges. The ions beyond the cell are added, as a second vibration that a point charge displaces, to the relaxation energies, Huang–Rhys factors, light, barriers and cross-sections. Cross-sections follow Alkauskas, Yan and Van de Walle (Phys. Rev. B 90, 075202), on each method's anharmonic curves. All take HSE06's electron–phonon coupling with the bands within 26 meV of the edge, uncorrected for the cell's charge, and a point charge's Sommerfeld factor at HSE06's harmonic mean mass. That analysis is by our own code. There is no spin–orbit coupling, dispersion term, vibrational entropy or narrowing of the gap by vibrations.", "lab_check": {"result": "This kind missed most of the marks that were set before it was compared with measurements. Only its levels passed. The figures are HSE06's, mostly for Si, Ge and GaN, and no gate oxide or silicon nitride was checked.", "levels": "Passed in HSE06 and DD-r²SCAN, and missed in the other two. 55 of 57 were found, and missed by 0.13 eV on average (10% of the gap), and by up to 0.67. DD-r²SCAN's missed by 0.13, HISS's by 0.18 and r²SCAN's by 0.28. Differences within a host missed by 0.14 eV, which is 90% of their mean size, though those over 0.2 eV had the right sign in 93% of pairs. The only three in oxides (Ga₂O₃ and ZnO) were all about 0.4 eV too shallow (34 to 71% of their depth). HSE06's gaps of GaN and AlN are 8% too narrow, and the other hybrids' 5 to 16% too wide. Oxides' gaps may be further off.", "relaxation_energies": "Missed. 20 were too large by 0.17 eV on average (53% of the measured mean), as an offset and not a factor, and the other hybrids' were larger still. In GaN about 0.07 eV of that comes from how the measured ones are defined. Changes within a host were good to 28%, and those over 0.1 eV had the right sign in 96% of pairs. Ten phonon energies were 37% too low, largely as they leave out the ions beyond the cell.", "light": "Missed. All 16 energies were too low, by 0.45 eV on average (17%; DD-r²SCAN's missed by 12% and HISS's by 11%) and by up to 1.3 in ZnO, though changes over 0.2 eV within a host all had the right sign. Ten widths in GaN were within 11% on average, but their order was unreliable.", "cross_sections": "Missed badly. 30 of 44 got a value. The 16 that release under three times their relaxation energy were off by a median factor of 10, and by up to 10⁵. The other 14 were off by a median factor of about 6,000, and by up to 10¹⁰ or more, nearly all too low, as were all 7 at attractive centres.", "barriers": "Missed. The cross-sections' own had a value for only 11, which missed by 0.02 eV on average, or as much as their size. Of the 16 classical barriers on the curves, 8 were under 0.1 eV, and the rest were 0.12 to 2.3 eV. So a high barrier or a small cross-section here doesn't show that the real capture is slow."}, "known_error": "A random sample, of 69 levels of 25 defects, was repeated in HSE06 in a cell about twice as large, at one k-point. In gaps over 2 eV the levels moved by 0.3% of the gap on average, the relaxation energies by 1.5% of their mean and the barriers by 5% of theirs. In narrower gaps those were 1.3%, 7% and 27%, the last mostly in a few cases. Cross-sections typically moved under twofold, but at worst by over 10⁵ (in Ge). By the later, fuller set of those repeats, about one in nine distances between the minima, and one in seven Huang–Rhys factors, moved by 10% or more. Searching 26 crossings in all coordinates changed their barriers by about 20% of their mean, and lowered 5 by over 0.1 eV. In a small cell, VASP's HSE06 repeated 172 sums of the two relaxation energies to 0.3% of their mean in the wider gaps, and to 0.5% in the narrower. In one more it ended in another electronic state, and was 55% higher. A barrier that rests on an extended curve is rough. Searching 61 defects again, with three times the random moves, found a lower state at 7 of their 183 stable charges (4%).", "definitions": "Q is the mass-weighted distance along the straight line from the higher charge's minimum (x = 0) to the lower's (x = 1). A charge's relaxation energy is its energy at the other's structure above its own minimum. Its phonon energy is from the cell's curvature along Q about that minimum, and its Huang–Rhys factor counts the phonons in its relaxation. A barrier on the curves is the least classical energy at which the two states meet, with the carrier at its band's edge. Tunnelling or a crossing off the line can make a real activation energy far lower, and a repulsive centre's field adds to it. Marcus's is (released − λ)²/4λ, for the mean relaxation energy λ, where the two are within twofold. A capture is inverted if it releases more than the final charge's relaxation energy. Light's energies are vertical ones, between the level and that band's edge. They're given where they lie in the gap and both charges keep the carrier on the defect, and don't show that it glows. A width is at half height, for a Gaussian. It takes one vibration along the line for all those in the cell, and so is narrower than they would give wherever soft and stiff ones both take part. A cross-section is for direct capture by many phonons alone, into one final structure, and is the coefficient over √(3kT/m), with the density-of-states mass. It leaves out capture through excited or hydrogen-like states, other vibrations, Auger capture and light, so a real one can be far larger. The carrier is taken to be in its band, though many oxides trap holes by themselves. A host's atom between the sites, with an empty site beside it, has sometimes just swung aside by about 1 Å, with its bonds whole. A small v is a vacancy.", "notes_with_values_in_HSE06_unless_they_name_another_method": ["Some of these results are doubtful; see the notes after them."], "band_gap_eV": {"HSE06": 8.11, "DD-r²SCAN": 10.15, "HISS": 9.45, "r²SCAN": 7.15}, "level_above_valence_band_eV": {"HSE06": 6.54, "DD-r²SCAN": 7.68, "HISS": 7.18, "r²SCAN": 5.88}, "distance_between_the_minima_u½Å": {"HSE06": 2.81, "DD-r²SCAN": 3.15, "HISS": 3.08, "r²SCAN": 2.81}, "longest_move_of_an_atom_Å": {"HSE06": 0.31, "DD-r²SCAN": 0.36, "HISS": 0.35, "r²SCAN": 0.31}, "part_of_each_relaxation_energy_from_ions_beyond_the_cell_eV": 0.39, "states": [{"charge": -1, "net_spin_μB": 1, "structure_in_HSE06": "One O lies between the sites, with 1 Si at 1.70 Å, 3 Al at 1.83 to 2.01 Å and 3 O at 2.19 to 2.34 Å. One Cl lies on a 4-fold site of O, with 3 Al at 2.18 to 2.30 Å, 1 Si at 2.49 Å and 8 O at 2.56 to 2.82 Å. One Si lies between the sites, with 3 O at 1.70 to 1.94 Å and 1 Cl at 2.49 Å. A 6-fold site of Al is empty, 2.21 Å from the O, 1.67 Å from the Cl and 1.10 Å from the Si. A 4-fold site of O is empty, 1.14 Å from the O, 2.67 Å from the Cl and 1.05 Å from the Si. The two empty sites are 1.86 Å apart. Only an atom's twelve nearest neighbours are counted, and others may be as near as the last.", "relaxation_energy_eV": {"HSE06": 1.67, "DD-r²SCAN": 1.84, "HISS": 1.82, "r²SCAN": 1.65}, "phonon_energy_meV": {"HSE06": 40, "DD-r²SCAN": 40, "HISS": 40, "r²SCAN": 39}, "Huang_Rhys_factor": {"HSE06": 36.0, "DD-r²SCAN": 40.0, "HISS": 39.0, "r²SCAN": 36.0}}, {"charge": -2, "net_spin_μB": 0, "structure_in_HSE06": "One O lies between the sites, with 1 Si at 1.68 Å, 2 Al at 1.81 to 1.83 Å and 2 O at 2.11 to 2.32 Å. One Cl lies on a 4-fold site of O, with 3 Al at 2.17 to 2.29 Å, 7 O at 2.38 to 2.78 Å and 1 Si at 2.68 Å. One Si lies 0.80 Å from a 4-fold site of O, with 2 O at 1.68 to 1.93 Å and 1 Al at 2.23 Å. A 6-fold site of Al is empty, 2.14 Å from the O, 1.68 Å from the Cl and 1.37 Å from the Si.", "relaxation_energy_eV": {"HSE06": 1.74, "DD-r²SCAN": 1.94, "HISS": 1.94, "r²SCAN": 1.71}, "phonon_energy_meV": {"HSE06": 42, "DD-r²SCAN": 41, "HISS": 41, "r²SCAN": 42}, "Huang_Rhys_factor": {"HSE06": 36.0, "DD-r²SCAN": 41.0, "HISS": 41.0, "r²SCAN": 35.0}}], "electron_capture": {"reaction": "Cl_O–Si_Al(-1) + e⁻ → Cl_O–Si_Al(-2)", "centre": "repulsive", "energy_released_eV": {"HSE06": 1.57, "DD-r²SCAN": 2.47, "HISS": 2.27, "r²SCAN": 1.27}, "barrier_on_the_curves_eV": {"HSE06": 0.0, "DD-r²SCAN": 0.05, "HISS": 0.02, "r²SCAN": 0.03}, "Marcus's_barrier_eV": {"HSE06": 0.0, "DD-r²SCAN": 0.05, "HISS": 0.02, "r²SCAN": 0.02}, "emitted_light_eV": {"DD-r²SCAN": 0.53, "HISS": 0.33}, "absorbed_light_that_frees_the_carrier_eV": {"HSE06": 3.25, "DD-r²SCAN": 4.31, "HISS": 4.09, "r²SCAN": 2.93}, "direct_multiphonon_cross_section_at_300_K_cm²": {"HSE06": 1e-16, "DD-r²SCAN": 4.2e-17, "HISS": 8.9e-17, "r²SCAN": 4.2e-17}, "its_range_among_the_hybrids_in_decades": 0.4, "in_HSE06": {"coupling_eV_per_u½Å": 0.037, "coupling_taken_at": "Cl_O–Si_Al(-2)", "Sommerfeld_factor_at_300_K": 0.011, "coefficient_at_300_K_cm³_per_s": 1.9e-09, "cross_section_cm²": {"150 K": 3.1e-17, "450 K": 1.6e-16}, "its_activation_energy_near_300_K_eV": 0.03}}, "hole_capture": {"reaction": "Cl_O–Si_Al(-2) + h⁺ → Cl_O–Si_Al(-1)", "centre": "attractive", "energy_released_eV": {"HSE06": 6.54, "DD-r²SCAN": 7.68, "HISS": 7.18, "r²SCAN": 5.88}, "barrier_on_the_curves_eV": {"HSE06": "over 2.5", "DD-r²SCAN": "over 2.5", "HISS": "over 2.5", "r²SCAN": "over 2.5"}, "Marcus's_barrier_eV": {"HSE06": "over 2.5", "DD-r²SCAN": "over 2.5", "HISS": "over 2.5", "r²SCAN": "over 2.5"}, "emitted_light_eV": {"HSE06": 4.87, "DD-r²SCAN": 5.84, "HISS": 5.35, "r²SCAN": 4.23}, "its_width_at_0_K_eV": {"HSE06": 0.68, "DD-r²SCAN": 0.68, "HISS": 0.68, "r²SCAN": 0.67}, "absorbed_light_that_frees_the_carrier_eV": {"DD-r²SCAN": 9.61, "HISS": 9.11}, "doubts_on_the_cross_section": "In HSE06 the capture releases over three times its relaxation energy, where one vibration gives far too little, and other routes usually take over. An attractive centre often captures much faster through its hydrogen-like states.", "direct_multiphonon_cross_section_at_300_K_cm²": {"HSE06": "under 1e-24", "DD-r²SCAN": "under 1e-24", "HISS": "under 1e-24", "r²SCAN": "under 1e-24"}, "in_HSE06": {"coupling_eV_per_u½Å": 0.014, "coupling_taken_at": "Cl_O–Si_Al(-1)", "Sommerfeld_factor_at_300_K": 31.0}}, "agreement_between_methods": {"the_level_lies": {"in the gap's upper half": "HSE06, DD-r²SCAN, HISS and r²SCAN"}, "the_lower_barrier_on_the_curves_is": {"the electron's": "HSE06, DD-r²SCAN, HISS and r²SCAN"}, "the_electron's_capture_is": {"not inverted": "HSE06 and r²SCAN", "inverted": "DD-r²SCAN and HISS"}, "the_hole's_capture_is": {"inverted": "HSE06, DD-r²SCAN, HISS and r²SCAN"}, "range_of_λ_among_the_hybrids_as_percent_of_its_mean": 10}, "atoms_in_HSE06": {"orbital_that_takes_the_carrier": "By Löwdin's projections at x = 0.5 and one k-point, which can make like atoms differ, it has 46% on Si1 (mostly p), 13% on Al3 (mostly p), 10% on O1 (mostly p), 6% on Al4 (mostly p) and 6% on O8 (mostly p), and 1% on the half of the atoms that is furthest from the defect.", "bonds_and_near_distances_that_change_most_Å_from_-1_to_-2": ["Al3–O1 2.012 → 2.440", "O2–Si1 1.937 → 2.308", "Cl1–Si1 2.492 → 2.680", "Al2–O1 1.984 → 1.826", "Al3–Si1 2.381 → 2.227", "Al3–O7 1.982 → 2.125"], "columns": "atom | place at x = 0, in Å from the defect's middle | move to x = 1, in Å | moments at x = 0 and 1, in μB | Bader charges likewise", "nearest_atoms": ["Cl1 | -0.31 1.72 -0.04 | -0.01 0.03 -0.04 | 0.04 0.00 | -0.90 -0.90", "Si1 | 0.39 -0.64 -0.47 | -0.19 -0.23 0.08 | 0.38 0.00 | 1.07 0.32", "O1 | -0.15 -0.56 1.14 | -0.08 0.26 0.00 | 0.10 0.00 | -1.75 -1.73", "O2 | 2.08 0.14 0.09 | 0.12 0.02 0.06 | 0.01 0.00 | -1.70 -1.69", "Al1 | -1.90 -0.94 1.51 | 0.01 0.01 -0.02 | 0.01 0.00 | 2.59 2.59", "O3 | 1.29 -0.88 -2.09 | -0.07 -0.01 0.07 | 0.03 0.00 | -1.74 -1.73", "Al2 | 0.40 0.27 2.86 | -0.04 0.00 -0.09 | 0.00 0.00 | 2.59 2.59", "Al3 | 0.57 -2.44 1.08 | 0.13 -0.12 -0.10 | 0.13 0.00 | 2.53 2.48", "Al4 | -1.82 -0.83 -1.36 | -0.03 0.04 -0.02 | 0.04 0.00 | 2.51 2.49", "O4 | 1.25 1.80 -2.24 | 0.00 0.01 -0.01 | 0.00 0.00 | -1.70 -1.70", "Al5 | -2.15 1.81 1.13 | 0.01 0.00 0.02 | 0.00 0.00 | 2.57 2.57", "O5 | -1.41 0.65 2.46 | -0.07 0.02 0.07 | 0.01 0.00 | -1.72 -1.72", "Al6 | 0.57 3.21 -1.40 | 0.00 0.00 0.00 | 0.00 0.00 | 2.58 2.57", "O6 | 1.48 -1.23 2.51 | -0.03 0.00 -0.06 | 0.00 0.00 | -1.72 -1.72", "O7 | -0.95 -2.40 2.35 | 0.01 0.02 -0.03 | 0.00 0.00 | -1.72 -1.72", "O8 | 2.29 -2.32 0.20 | 0.14 -0.05 0.01 | 0.09 0.00 | -1.72 -1.74"]}, "curves_in_HSE06": {"columns": "x | Q in u½Å | the cell's energy in eV above its own minimum, of Cl_O–Si_Al(-1) | of Cl_O–Si_Al(-2). Brackets mark a point that the curve leaves out, as one charge's electrons are changing their state there or before it, and a dash one that wasn't obtained.", "points": ["-1.04 | -2.92 | 2.669 | –", "-0.82 | -2.31 | 1.459 | (4.076)", "-0.59 | -1.65 | 0.650 | 3.087", "-0.32 | -0.90 | 0.172 | 2.208", "0.00 | 0.00 | 0.000 | 1.344", "0.25 | 0.70 | 0.086 | 0.801", "0.50 | 1.40 | 0.332 | 0.377", "0.75 | 2.11 | 0.728 | 0.099", "1.00 | 2.81 | 1.278 | 0.000", "1.30 | 3.65 | 2.159 | 0.157", "1.58 | 4.44 | 3.218 | 0.611", "1.87 | 5.26 | 4.554 | 1.405", "2.18 | 6.12 | 6.226 | 2.596"]}, "host_crystal": {"primitive_cell_Å": ["-4.7596 0.0000 0.0000", "2.3798 -4.1219 0.0000", "-2.3798 1.3740 4.3321"], "supercell_matrix": [[-2, -3, -1], [0, 2, -1], [3, 0, -1]], "nearest_image_Å": 12.7, "means_over_directions_in_r²SCAN": {"optical_permittivity": 3.1, "static_permittivity": 10.1, "mean_longitudinal_optical_phonon_meV": 108}, "masses_of_one_band_and_valley_in_HSE06": {"electron": {"density_of_states": 0.38, "harmonic_mean": 0.38}, "hole": {"density_of_states": 2.1, "harmonic_mean": 0.9}}}, "notes_on_the_results": {"notes_with_values_in_HSE06_unless_they_name_another_method": ["This Cl_O–Si_Al(-1) lies 0.99 eV above the lowest that was found at that charge, and so is metastable. The level between the two charges' lowest states is at 7.53 eV from the valence band's edge.", "In Cl_O–Si_Al(-1), Si has left its site."]}, "run_times": ["HSE06 relaxation and search for lower electronic states in our DFT code, 4 runs (190 atoms): 22 to 42 s each on one H100.", "HSE06 in our DFT code: both charges' relaxations, the points of both curves, and the searches for lower electronic states (190 atoms): 155 s on one H100.", "HSE06 relaxation of the perfect supercell, and band edges in the primitive cell, in our DFT code (190 atoms): 22 s on one H200.", "HSE06 electron–phonon couplings with the band edges in our DFT code (190 atoms): 118 s on one H100.", "DD-r²SCAN in our DFT code: both charges' relaxations, the points of both curves, and the searches for lower electronic states (190 atoms): 219 s on one H100.", "DD-r²SCAN relaxation of the perfect supercell, and band edges in the primitive cell, in our DFT code (190 atoms): 14 s on one H200.", "HISS in our DFT code: both charges' relaxations, the points of both curves, and the searches for lower electronic states (190 atoms): 240 s on one H100.", "HISS relaxation of the perfect supercell, and band edges in the primitive cell, in our DFT code (190 atoms): 28 s on one H200.", "r²SCAN in our DFT code: both charges' relaxations, the points of both curves, and the searches for lower electronic states (190 atoms): 1,319 s on 32 vCPUs (Intel Xeon Platinum 8488C).", "r²SCAN relaxation of the perfect supercell, and band edges in the primitive cell, in our DFT code (190 atoms): 12 s on 32 vCPUs (AMD EPYC)."]}